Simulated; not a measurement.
{"formula": "SrPdCu", "space_group": "P-6m2", "property": "optical response and colour of a metal", "method": {"name": "r²SCAN", "program": "dft", "known_error": "In our tests on 21 metals, its reflectance near 633 nm missed the measured one by 4 percentage points in the median, but by 19 to 28 in copper, TiN and AuAl₂, and in an earlier test by 38 in VN."}, "notes": ["The spectrum is that of independent particles, without local fields or spin–orbit coupling. The free electrons' damping isn't calculated, but taken as 0.1 eV. The transitions between bands are smeared by 0.1 eV, and their lifetimes, which would smooth peaks and dips, are left out.", "A reflectance is a flat surface's at normal incidence, and the colour is that of its mirror reflection in daylight. They and ε are means over polarisations. The film is free-standing and has that mean ε, and the sunlight is AM1.5G. The sphere is far smaller than the wavelength, and a value for a range is a mean over photon energy. The dip is the lowest clear local minimum from 390 to 750 nm, and its place is only rough.", "r²SCAN puts the filled d bands of Cu too high, so any transitions from them begin too low, in a true metal by some tenths of an eV.", "The lowest plasmon is taken as the first energy at which ε₁ rises through zero with an ε₂ under 2, or under 5 if that zero is sharp. The strongest peak of energy loss can lie far higher."], "structure": {"cell": {"a": 4.312, "c": 4.216}, "sites": [["Sr", "1a", 0, 0, 0], ["Pd", "1d", "1/3", "2/3", 0.5], ["Cu", "1f", "2/3", "1/3", 0.5]], "relaxed_in": "r²SCAN", "starting_structure": "a calculated one from the Alexandria database"}, "values": {"unscreened_plasma_energy_of_free_electrons_eV": 4.96, "least_unscreened_plasma_energy_over_polarisations_eV": 3.63, "polarisation_of_plasmon_and_onset": "across c", "lowest_plasmon_eV": 7.15, "interband_onset_eV": 0.57, "reflectance_percent": {"450 nm": 45, "550 nm": 46, "633 nm": 46, "650 nm": 45}, "permittivity_at_633_nm": {"ε1": 2.7, "ε2": 13}, "dip_in_reflectance": {"wavelength_nm": 740, "reflectance_percent": 42}, "interband_ε2": {"0.5 eV": 0.13, "0.75 eV": 5.5, "1 eV": 11, "1.25 eV": 11, "1.5 eV": 8.7, "2 eV": 13, "3 eV": 9.2, "5 eV": 4.2}, "colour_CIELAB": {"L*": 74, "a*": -1, "b*": 2, "C*": 2}, "sunlight_absorbed_by_an_opaque_piece_percent": 49, "daylight_through_a_10_nm_film_percent": 34, "width_of_hyperbolic_range_eV": 0.0, "absorption_of_a_small_sphere_in_water_um2_per_um3": {"400 to 700 nm": 20, "700 to 1350 nm": 9.0}, "mean_interband_ε2_from_800_to_2500_nm": 7.8}, "ground_state": {"method": "r²SCAN", "program": "dft", "energy_above_hull_meV_per_atom": 44, "magnetic_order": "none"}, "notes_on_the_results": {"notes": ["The free electrons' plasma energy is 4.96 eV (5.5 across c and 3.6 along c). The plasmon is given for light polarised across c, where the crystal conducts best. That polarisation's ε₁ first rises through zero at 1.76 eV, but with an ε₂ of 13 that is too damped to count as a plasmon. The lowest zero that is sharp, or has little loss, is the plasmon at 7.15 eV. By axis, the lowest plasmons are: 7.15 eV (a zero at 1.76 eV is too damped) across c and 1.02 eV along c.", "Up to 8 eV, the mean ε₂ of the transitions between bands has local peaks of 11 at 1.1 eV and 13 at 2.1 eV. For light polarised across c, the ε₂ of the transitions between bands first reaches 1 at 0.57 eV. A clear window, in which it stays under 1 just above the plasmon, is looked for only where the plasmon lies under 5 eV.", "At 633 nm, by axis, ε is −0.79 + 14i across c and 9.5 + 12i along c. Depending on the polarisation, it reflects 49% across c and 40% along c, a contrast of 9 points.", "Between 0.5 and 5 eV, a small sphere of it in water absorbs with its most prominent peak at 0.91 eV, where its cross-section for each volume is 15 μm² per μm³ and ε is −3.4 + 2.6i for the polarisation that absorbs most. By 5 eV that cross-section has risen further, to 126. The sphere's plasmon needs ε₁ near −3.5 and a small ε₂.", "From 1.79 eV to 4.04 eV, ε₁ is negative for one polarisation and positive for another, and that is the widest of several such stretches. But to count as hyperbolic it has to be larger in size than ε₂ in both, and no such range is 0.05 eV wide. Within that stretch it comes nearest at 3.36 eV, where ε is −3.0 + 8.7i across c and 2.8 + 8.3i along c."]}, "run_times": {"this_property": ["r²SCAN single point with independent-particle optics (3 atoms, 10×10×10 k-mesh, 54 bands, k·p interpolation between the k-points): 38 s on 4 vCPUs (AMD EPYC)."]}}